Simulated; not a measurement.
{"formula": "PdSbTe", "space_group": "P2_1/c", "property": "Mössbauer parameters", "of": {"nucleus": "121Sb"}, "method": {"name": "r²SCAN+rVV10", "program": "dft", "known_error": "In our tests its isomer shifts missed 16 measured ones by 0.5 mm/s on average, and its quadrupole couplings missed 83 measured ones of various elements, three of them Sb's, by 10% in the median."}, "notes": ["The parameters are for atoms at rest. Velocities are for the γ ray of 37.13 keV. The coupling is eQVzz, for the ground level's tabulated quadrupole moment Q of −543 mb (Stone, IAEA, INDC(NDS)-0833, 2021).", "The isomer shift is against InSb, from the density at the nucleus by a straight line that is fitted to the measured shifts of 16 sites. In our tests that line put InSb itself at +0.47 mm/s, and not at zero. How well it ranks similar crystals hasn't been tested.", "Spin–orbit coupling is left out, which can move the gradients at and beside Sb and Te. In our tests it moved some heavy elements' by next to nothing, and Bi's in Bi₂Se₃ by over half."], "caution": "The crystal's structure or ground state is in some doubt; see the notes after the results.", "structure": {"cell": {"a": 6.849, "b": 6.569, "c": 6.814, "beta": 104.88}, "sites": [["Pd", "4e", 0.2468, 0.005, 0.2535], ["Sb", "4e", 0.1365, 0.1313, 0.8636], ["Te", "4e", 0.3535, 0.629, 0.1507]], "relaxed_in": "r²SCAN+rVV10", "starting_structure": "a calculated one from the Alexandria database"}, "values": {"sites": {"Sb": {"isomer_shift_mm_per_s": -2.25, "quadrupole_coupling_mm_per_s": -9.46, "Vzz_1e21_V_per_m2": 21.6, "asymmetry": 0.26, "Vzz_axis": "towards a neighbouring Te"}}}, "ground_state": {"method": "r²SCAN+rVV10", "program": "dft", "energy_above_hull_meV_per_atom": 22, "magnetic_order": "none"}, "notes_on_the_results": {"notes": ["By Löwdin's projections, Sb's valence shell holds 1.78 s and 3.14 p electrons, of which the p orbital along the axis of Vzz holds 0.89 electrons, and the two across it 1.12 each on average. These counts move charge from anions to cations, so they compare only between sites with like neighbours, and to about 0.03 electron. In our tests such counts followed large changes of a gradient, but not always those of about 10%. In a few test crystals an s electron was worth about −19 mm/s of shift, and a p electron +1.", "The remaining notes are on the crystal's structure and ground state.", "The crystal lies 22 meV per atom above another structure of this formula, a measured one (COD 9012265) in space group P2_13."]}, "run_times": {"this_property": ["r²SCAN+rVV10 single point with electric field gradients, 2 runs (12 atoms): 21 s (288 k-points) and 48 s (600 k-points) on 16 vCPUs.", "r²SCAN+rVV10 single point (12 atoms, 288 k-points): 47 s on 16 vCPUs (Intel Xeon).", "Together these used 31 vCPU-minutes."]}}